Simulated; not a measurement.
{"formula": "SrYbF5", "space_group": "C2/c", "property": "Bader charges", "method": {"name": "r²SCAN, with Bader's analysis of the density", "program": "our DFT code", "known_error": "In our tests on over 100 crystals, our DFT code's and VASP's mean charges of an element differed by 0.01 e in the median, and by about 0.3 e at most, in perchlorates, where our DFT code's match a calculation with all the electrons."}, "notes": ["A Bader charge is not an oxidation state: in a salt it's usually smaller, and in an alloy it also counts how the atoms share the space.", "Our own script averages the atoms' charges, and gives any maximum of the density on a bond between two like atoms of a non-metal or metalloid to those atoms.", "The values leave out spin–orbit coupling.", "The remaining notes are on the crystal's structure and ground state.", "r²SCAN binds trivalent Yb too weakly, by about 0.6 eV for each Yb atom beyond its usual error, and divalent YbCl₂ by 0.4, in our tests against measurement. It also puts Yb's filled 4f levels too high, which narrows the gap of a compound of divalent Yb or closes it.", "Beside the open 4f shell of trivalent Ce, Eu or Yb, the gap in r²SCAN usually opens at the 4f levels, and was 4 to 8 times too narrow in our tests on five oxides.", "With spin–orbit coupling a gap in r²SCAN is usually too narrow, so it needn't be nearer the real one than the gap without.", "r²SCAN can choose the wrong magnetic order, or give one to a crystal that really has none."], "caution": "The crystal's structure or ground state is in some doubt; see the notes after the results.", "values": {"mean_charges_e": {"Sr": 1.75, "Yb": 2.34, "F": -0.82}, "mean_basin_volumes_Å3": {"Sr": 16.2, "Yb": 11.3, "F": 13.1}}, "structure": {"cell": {"a": 4.265, "b": 15.532, "c": 5.627, "beta": 93.24}, "sites": [["Sr", "4e", 0, 0.1756, 0.25], ["Yb", "4e", 0, 0.4245, 0.25], ["F", "4e", 0, 0.8784, 0.25], ["F", "8f", 0.01, 0.3116, 0.0032], ["F", "8f", 0.2327, 0.4623, 0.6015]], "relaxed_in": "r²SCAN", "starting_structure": "a guess, made by putting other elements into another crystal's structure, and relaxing or resizing it with learned potentials"}, "ground_state": {"method": "r²SCAN", "program": "our DFT code", "energy_above_hull_meV_per_atom": 0, "magnetic_order": "ferromagnetic", "kind_of_order_is_decided_in_this_method": false}, "notes_on_the_results": {"notes": ["The remaining notes are on the crystal's structure and ground state.", "The magnetic order is undecided, since the lowest states are too close to rank with confidence."]}, "run_times": {"this_property": ["Our DFT code, r²SCAN single point with Bader charges (14 atoms, 216 k-points, spin-polarised): 89 s on 16 vCPUs (Intel Xeon)."]}}